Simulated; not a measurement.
{"formula": "Hf3ZrO8", "space_group": "P-1", "property": "point defect", "of": {"defect": "interstitial Hf"}, "method": {"name": "DD-RSH-CAM supercell at one k-point, with the atoms held where r²SCAN left them after a search in PBEsol, and corrected for its size", "program": "VASP 6.6.1, with our DFT code for the band gap and the permittivities, and pydefect 0.10.1 for the correction", "known_error": "This sort of defect wasn't checked systematically, but donors' levels deeper than 0.1 eV were 0.4 eV from measured ones on average, and anion vacancies' 0.2 eV."}, "notes": ["Charges from +4 to −2 were calculated, in a supercell of 96 atoms whose images lie 10.6 Å apart. There, at one mean-value k-point, away from Γ, VASP relaxed 15 defect structures with PBEsol, and then, with r²SCAN, the best at each charge that the defect held. A relaxation stops, often at its first step in the second functional, once it is predicted to gain under 4 meV more in the first or 8 meV in the second, and that gain is counted. One that runs out of steps may have up to 50 meV left. The size correction (after Kumagai and Oba) uses a static permittivity of 15 to 21 by axis.", "Where Hf has a partly filled d or f shell, its levels are less sure, since its structures and spins are r²SCAN's, and a hybrid too can misplace such a shell.", "Each charge's spin was chosen in PBEsol, at a k-point that splits degenerate levels, so a higher one may be the true one. Only its likeliest places were calculated, so a lower one may have been missed. Only the nearest neighbours are listed, so longer bonds may be left out.", "The remaining notes are on the crystal's structure and ground state.", "The gap in r²SCAN is typically 20 to 30% too narrow, by our tests."], "values": {"host_band_gap_eV": 6.58, "stable_charges": [4, 3, 2, 1, 0, -1, -2], "transition_levels": [{"charges": "+4/+3", "above_valence_band_eV": 3.99, "below_conduction_band_eV": 2.59}, {"charges": "+3/+2", "above_valence_band_eV": 4.69, "below_conduction_band_eV": 1.88}, {"charges": "+2/+1", "above_valence_band_eV": 4.94, "below_conduction_band_eV": 1.64}, {"charges": "+1/0", "above_valence_band_eV": 5.48, "below_conduction_band_eV": 1.1}, {"charges": "0/-1", "above_valence_band_eV": 5.71, "below_conduction_band_eV": 0.87}, {"charges": "-1/-2", "above_valence_band_eV": 5.94, "below_conduction_band_eV": 0.64}]}, "structure": {"cell": {"a": 5.124, "b": 5.304, "c": 10.385, "alpha": 89.94, "beta": 89.92, "gamma": 80.54}, "sites": [["Hf", "2i", 0.2232, 0.2082, 0.4791], ["Hf", "2i", 0.2236, 0.2084, 0.9794], ["Hf", "2i", 0.2244, 0.7089, 0.7712], ["Zr", "2i", 0.224, 0.7088, 0.2711], ["O", "2i", 0.0497, 0.9791, 0.1281], ["O", "2i", 0.0504, 0.4769, 0.1206], ["O", "2i", 0.0526, 0.9777, 0.6284], ["O", "2i", 0.0536, 0.4797, 0.6207], ["O", "2i", 0.4289, 0.3458, 0.8335], ["O", "2i", 0.4303, 0.342, 0.3333], ["O", "2i", 0.4306, 0.844, 0.4175], ["O", "2i", 0.4314, 0.8451, 0.9164]], "relaxed_in": "r²SCAN", "starting_structure": "an ordered model of a disordered alloy, made by putting other elements into a structure from the Materials Project or the Crystallography Open Database and relaxing it with the learned potential PET-OMat"}, "ground_state": {"method": "r²SCAN", "program": "our DFT code", "energy_above_hull_meV_per_atom": 0, "magnetic_order": "none"}, "notes_on_the_results": {"notes": ["VASP then ran DD-RSH-CAM on seven of the defect's structures and on the perfect cell, with the atoms held. Those are the states that were stable in r²SCAN or might become so, and the hybrid hasn't tested any other charge. The valence-band top is the perfect cell's highest level, moved by r²SCAN's step from its k-point to the true top, and the gap of 6.6 eV is DD-RSH-CAM's by our DFT code. These values leave out spin–orbit coupling, which hardly changes the ground state's gap. DD-RSH-CAM's share of exact exchange falls from 100% at short range to 22% at long range, which is the inverse of the crystal's electronic permittivity, and is half way between at 0.3 Å. Where a band edge is made of d levels whose shell isn't full, DD-RSH-CAM's gap can be far too wide: by 1 to 3 eV in the monoxides from MnO to NiO (Liu et al., 2020, J. Phys.: Condens. Matter 32, 015502). In our tests it is 0.7 eV too wide in TiO₂, whose shell is empty, and in LiCoO₂, whose cobalt has no moment, it is 6.5 eV where HSE06 gives 4.2.", "As the Fermi level rises through the gap, the defect's charge goes from +4 to +3, then +2, then +1, then 0, then −1, then −2. (+4/+3) lies 3.99 eV above the valence-band top and 2.59 eV below the conduction-band bottom. (+3/+2) lies 4.69 eV above the valence-band top and 1.88 eV below the conduction-band bottom. (+2/+1) lies 4.94 eV above the valence-band top and 1.64 eV below the conduction-band bottom. (+1/0) lies 5.48 eV above the valence-band top and 1.10 eV below the conduction-band bottom. (0/−1) lies 5.71 eV above the valence-band top and 0.87 eV below the conduction-band bottom. (−1/−2) lies 5.94 eV above the valence-band top and 0.64 eV below the conduction-band bottom.", "Counting from the valence-band top, the study from r²SCAN's energies, in HSE06's gap of 5.5 eV, has (+4/+3) at 3.29 eV; (+3/+2) at 3.86 eV; (+2/+1) at 4.16 eV; (+1/0) at 4.37 eV; (0/−1) at 5.01 eV; (−1/−2) at 5.10 eV. That puts (+4/+3) 2.22 eV, (+3/+2) 1.65 eV, (+2/+1) 1.35 eV, (+1/0) 1.14 eV, (0/−1) 0.50 eV and (−1/−2) 0.41 eV below HSE06's conduction-band bottom.", "At a charge of +4, it has 6 O at 1.97 to 2.30 Å. At a charge of +3, with one unpaired electron and 82% of the atoms' spin on two Hf, it has 7 O at 2.02 to 2.41 Å. At a charge of +2, it has 7 O at 2.10 to 2.44 Å and 1 Hf at 2.54 Å. At a charge of +1, with one unpaired electron and 70% of the atoms' spin on two Hf, it has 7 O at 2.10 to 2.47 Å. At a charge of 0, it has 6 O at 2.11 to 2.50 Å and 1 Hf at 2.57 Å.", "The charges 0 and −1 are stable by 0.12 eV at most, which is within this method's error, so they may not all be stable. In the study in r²SCAN, the last electron at a charge of −2 is bound hardly more deeply, if at all, than one that traps itself in the perfect crystal, which gains 0.29 eV with its self-interaction avoided. So it may belong or pass to the host, and that charge may not be stable."]}, "run_times": {"this_property": ["Our DFT code, r²SCAN DFPT permittivity and Born charges with their ground state (24 atoms, 40 k-points, further k-points of its own for the field's response): 30 s on 16 vCPUs (AMD EPYC).", "Our DFT code, RPA@r²SCAN dielectric matrix at one q-point with its ground state (24 atoms, 4 k-points, 1,162 empty bands, 150 eV screening cutoff): 43 s on 16 vCPUs (AMD EPYC).", "Our DFT code, DD-RSH-CAM single point (24 atoms, 18 k-points): 2.0 min on 16 vCPUs (AMD EPYC).", "Our DFT code, DD-RSH-CAM's screened stand-in single point with band energies (24 atoms, 18 k-points, bands at 2 k-points): 2.7 min on 16 vCPUs (AMD EPYC).", "Our DFT code, r²SCAN single point (24 atoms, 40 k-points): 18 s on 4 vCPUs (AMD EPYC).", "Our DFT code, HSE06 single point with band energies (24 atoms, 18 k-points, bands at 2 k-points): 1.8 min on 16 vCPUs (AMD EPYC).", "Our DFT code, r²SCAN single point with band energies (24 atoms, 72 k-points, bands at 4 k-points): 12 s on 16 vCPUs (AMD EPYC).", "Our DFT code, r²SCAN DFPT Γ-point phonons, permittivity and Born charges with their ground state (24 atoms, 40 k-points, further k-points of its own for the field's response): 94 s on 16 vCPUs (AMD EPYC).", "pydefect, finite-size charge corrections, 25 runs: 2 to 3 s each on 4 vCPUs (AMD EPYC), summing to 65 s.", "Its runs, timed or not, include those on the perfect crystal, and the semilocal search for the defect's structures."]}}